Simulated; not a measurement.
{"formula": "BaGeP2", "space_group": "I-42d", "property": "band gap under pressure", "method": {"name": "r²SCAN+rVV10, from cells of slightly less and more volume with the shape and atoms relaxed, at 0 K", "program": "dft", "known_error": "In our tests of r²SCAN on nine mostly stiff crystals without moments, the gap's dE/d ln V was on average 1.0 eV from the measured one and its dE/dP 7 meV per GPa, though a soft crystal's error per GPa can be many times that."}, "caution": "The crystal's structure or ground state is in some doubt; see the notes after the results.", "values": {"gap_slope_with_pressure_meV_per_GPa": -30.8, "gap_slope_with_log_volume_eV": 1.51, "least_direct_gap_slope_with_log_volume_eV": 5.2, "hydrostatic_bulk_modulus_GPa": 49.0}, "structure": {"cell": {"a": 7.202, "c": 7.881}, "sites": [["Ba", "4a", 0, 0, 0], ["Ge", "4b", 0, 0, 0.5], ["P", "8d", 0.3458, 0.25, 0.125]], "relaxed_in": "r²SCAN+rVV10", "starting_structure": "a calculated one from the Alexandria database"}, "ground_state": {"method": "r²SCAN+rVV10", "program": "dft", "energy_above_hull_meV_per_atom": 59, "band_gap_eV": 0.75, "magnetic_order": "none"}, "notes_on_the_results": {"notes": ["With 2% less and more volume (steps of 0.02 in ln V), and the shape and atoms relaxed, the pressure changes by +1.02 and −0.94 GPa, which is a bulk modulus of 49.0 GPa. Each 1% of volume changes a by 0.16% and c by 0.67%.", "The r²SCAN+rVV10 gap changes by −31 meV when squeezed and by +29 meV when stretched, so dE/d ln V is 1.51 eV and dE/dP is −30.8 meV per GPa.", "The least direct gap changes by −106 meV when squeezed and by +102 meV when stretched, so its dE/d ln V is 5.20 eV and its dE/dP is −106.2 meV per GPa.", "The remaining notes are on the crystal's structure and ground state.", "At its size, the gap in r²SCAN+rVV10 is typically 20 to 40% too narrow, by our tests, and can be under half the real one."]}, "run_times": {"this_property": ["r²SCAN+rVV10 relaxation in a fixed cell, 5 runs (8 atoms, 192 k-points): from 7 s (1 step) to 16 s (3 steps) on 16 vCPUs (Intel Xeon), summing to 52 s.", "r²SCAN+rVV10 single point with band energies, 3 runs (8 atoms, 5×5×5 k-mesh, bands at 39 k-points): 25 to 41 s each on 4 vCPUs (Intel Xeon), summing to 1.8 min.", "Together these used 21 vCPU-minutes."]}}